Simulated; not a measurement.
{"material": "amorphous Hf₇₀Al₂₅Si₅ oxynitride with 50% N", "nominal_atomic_percent": {"Al": 10.0, "Hf": 28.0, "N": 30.0, "O": 30.0, "Si": 2.0}, "how_its_cells_were_made": "The learned potential PET-MAD-S 1.6 cooled 6 melts of about 100 atoms (starting temperature 4400 to 4500 K) at 97 to 99 K/ps, with its pressure corrected to DFT's, to 45% of their starting temperature, and then to 300 K in a few ps. VASP, in r²SCAN+rVV10 without spin, then relaxed each glass's atoms and volume at 0 K. Springs kept the hot anions from pairing. So fast a quench leaves more disorder than a real glass has, and the composition may really crystallise or unmix.", "cell": "Number 2 of 6. One cell's values scatter about the glass's.", "atoms_in_the_cell": {"Al": 10, "Hf": 28, "N": 30, "O": 30, "Si": 2}, "structure": {"method": "A learned potential's quench, last relaxed in r²SCAN+rVV10 by our DFT code.", "cubic_cell_side_angstrom": 10.707, "positions_angstrom": {"Al": [[3.76, 3.08, 9.03], [5.79, 10.64, 4.48], [2.54, 7.81, 2.07], [9.43, 4.14, 2.93], [8.74, 2.04, 9.05], [4.75, 6.33, 0.42], [9.68, 3.98, 0.23], [5.21, 5.24, 3.36], [4.84, 3.57, 0.78], [4.1, 2.62, 4.11]], "Hf": [[10.48, 1.41, 4.69], [2.63, 10.49, 4.64], [1.71, 2.42, 1.76], [4.33, 4.92, 6.25], [6.06, 1.56, 9.65], [1.76, 4.83, 9.45], [5.75, 9.12, 1.98], [7.73, 1.44, 1.69], [2.36, 8.09, 9.67], [10.06, 6.67, 8.96], [0.64, 7.77, 4.32], [5.22, 7.99, 5.55], [8.1, 6.48, 3.65], [10.57, 6.94, 1.37], [0.89, 0.96, 9.79], [3.72, 10.47, 8.0], [6.01, 8.5, 8.96], [8.36, 8.03, 6.69], [0.67, 10.14, 2.04], [6.93, 4.84, 8.82], [8.91, 9.84, 9.79], [9.98, 5.18, 6.11], [1.68, 2.95, 6.77], [8.58, 9.73, 3.7], [1.88, 4.77, 4.01], [7.14, 3.27, 5.53], [7.93, 0.4, 6.58], [0.44, 10.06, 7.09]], "N": [[7.08, 9.37, 5.37], [7.14, 7.72, 2.16], [9.37, 7.17, 5.11], [1.17, 6.02, 5.58], [9.12, 5.72, 2.1], [1.45, 0.92, 6.14], [6.79, 10.65, 2.83], [6.22, 4.4, 6.91], [0.15, 5.44, 10.52], [7.95, 0.94, 10.45], [8.73, 6.1, 7.57], [1.44, 6.45, 2.79], [10.04, 8.57, 2.77], [9.08, 7.71, 10.53], [9.64, 10.27, 5.56], [2.07, 9.1, 3.3], [1.4, 6.86, 8.32], [9.9, 0.7, 8.46], [1.56, 8.67, 6.04], [1.39, 8.36, 0.7], [3.13, 3.38, 5.46], [1.42, 1.03, 3.36], [5.44, 3.62, 9.67], [6.38, 6.68, 10.12], [1.88, 10.07, 8.77], [8.55, 4.51, 4.53], [8.53, 3.8, 9.51], [9.43, 0.73, 2.96], [3.74, 6.89, 6.48], [5.23, 5.1, 1.61]], "O": [[8.71, 3.2, 1.63], [4.08, 8.48, 8.67], [4.27, 0.89, 4.07], [3.22, 6.18, 10.2], [0.45, 3.73, 2.76], [4.17, 7.89, 1.25], [4.87, 9.04, 3.79], [3.09, 3.43, 0.06], [4.36, 1.65, 8.21], [7.27, 1.77, 8.03], [5.62, 3.61, 4.14], [7.55, 9.65, 8.11], [6.38, 7.53, 7.22], [5.78, 2.04, 1.05], [6.47, 1.29, 5.45], [9.86, 8.59, 8.08], [0.41, 4.4, 7.77], [0.36, 3.44, 5.27], [6.13, 6.39, 4.45], [3.73, 5.57, 4.19], [0.25, 2.68, 0.18], [2.01, 0.69, 0.77], [5.22, 10.43, 9.45], [3.22, 4.37, 7.9], [4.29, 9.9, 6.15], [8.86, 2.16, 5.92], [6.96, 9.09, 0.06], [10.38, 10.41, 0.24], [3.23, 3.28, 2.72], [1.95, 2.45, 8.78]], "Si": [[2.06, 7.11, 6.67], [7.53, 7.51, 0.49]]}}, "density": {"method": "The volume that VASP's r²SCAN+rVV10 gave after the learned potential's quench.", "known_error": "It was 4% from the measured density (root mean square) in 45 oxide glasses and dense films.", "g_per_cm3": 8.42}, "thermal_conductivity": {"method": "Calculated by the harmonic theory of Allen and Feldman, in r²SCAN+rVV10 without spin, by our plane-wave PAW DFT code. That relaxed the cell's atoms again at its volume, to 0.003 eV/Å, and found its force constants by perturbation theory, at 500 eV and Γ. They were interpolated to 4×4×4 wavevectors, with the long-ranged forces of the Born charges. A mode's diffusivity sums its couplings to the others by the heat flux, and we gave that sum's delta function a Gaussian's standard deviation of 1.3 meV, which is four spacings of the lower half of the modes. The modes have Bose–Einstein statistics, and the structure is frozen at every temperature. Anharmonicity, the long free paths of sound waves, any electrons' heat and a film's interfaces are left out.", "known_error": "It usually reads low, and it failed its check on films. For about 55 bulk oxide glasses at room temperature, it gave a median 0.8 of the measured value, and 0.65 to 1.1 for eight in ten. About a quarter of those were measured as diffusivities, which we multiplied by our own heat capacities. For 19 oxide and nitride films the median was 0.8 too, but that range was 0.5 to 1.6, and it predicted the changes between one laboratory's films no better than assuming none. In–Zn and In–Ga–Zn oxides read 0.45 to 0.75, and no oxide of Hf or Zr could be checked. Other temperatures are nearly unchecked, and the cold values can be much lower still, as Si₃N₄'s was at 100 K.", "at_300_k_w_per_m_k": 0.776, "along_x_y_and_z_at_300_k_w_per_m_k": [0.73, 0.785, 0.814], "by_temperature_w_per_m_k": {"100 K": 0.364, "150 K": 0.504, "200 K": 0.62, "250 K": 0.709, "300 K": 0.776, "400 K": 0.864, "500 K": 0.914, "600 K": 0.945}}, "dielectric_response": {"method": "Perturbation theory in r²SCAN+rVV10 by our DFT code, on a shifted 2×2×2 mesh, with the ions' part from the harmonic modes at Γ. One soft mode can dominate that part in a cell.", "known_error": "These weren't themselves checked against measurements. In 356 oxide cells both constants were a median 2% above those of a method in VASP, whose static constant erred by about 25% against measured oxides. That one was 1.6 to 1.8 times too high for five of nine films with much La or Zr, and only 0.4 to 0.6 of the four highest measured constants, those of Nb₂O₅, SrTa₂O₆, LaLuO₃ and a bismuth borate.", "electronic_dielectric_constant": 5.3, "static_dielectric_constant": 20.6, "mean_born_charges_e": {"Al": 2.97, "Hf": 4.65, "N": -3.02, "O": -2.54, "Si": 3.43}}, "run_times": ["r²SCAN+rVV10 relaxation, perturbation theory with a field and Allen–Feldman sums in our DFT code (100 atoms): 535 s on 16 vCPUs (AMD EPYC)."]}